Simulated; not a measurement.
{"material": "amorphous Sn₇₁Zr₂₉ oxide", "family": "amorphous oxide semiconductors", "design": {"base": "Sn", "second": "Zr", "second_percent": 29, "third": null, "third_percent": 0, "fourth": null, "fourth_percent": 0}, "nominal_atomic_percent": {"O": 66.67, "Sn": 23.67, "Zr": 9.67}, "method": "One cell of this glass, which learned potentials quenched from the melt and DFT then relaxed. One cell's values scatter about the glass's. Springs kept the hot anions from pairing. So fast a quench leaves more disorder than a real glass has, and the composition may really crystallise or unmix. VASP then calculated the cells in r²SCAN+rVV10 at one k-point, without spin. A cell counts as relaxed if no force is over 0.15 eV/Å. A learned potential proposes how the ions follow a strain or a field, and directions in which it slides are pinned. That can leave one cell's modulus a fifth too high. The moduli are Voigt's averages, an upper bound. Neighbours are counted within 1.32 times the cation's usual distance to its three nearest anions, and their means are over the cations. The mean bond length averages each kind of bond's median. The formation energy is from the elements' crystals and molecules, whose runs had their own cutoff and k-meshes, with no correction. The electrons' responses are plain r²SCAN's. The spectrum is of independent electrons on a finer mesh, with the empty bands raised by HSE06's shift. Tauc's line is fitted where α is 30,000 to 200,000 per cm, and no gap is given where it ends well below the cells' lowest transitions. The index is at 633 nm, from ε∞ in a finite field, with that spectrum's dispersion.", "check_against_measurements": {"summary": "Against measurements on dense films and bulk glasses of oxides and oxynitrides, this method's mean error, and its root-mean-square error in a change, were: density 1% low and 5% (45 cases); Young's modulus 18% low and 21% (29 cases); index 1% high and 3% (34 cases); dielectric constant κ 3% low and 37% (76 cases); Tauc gap 13% low and 23% (31 cases, and 1 with no value). Over amorphous materials of all sorts, they were 1% high and 2% for 50 bond lengths, and 1% high and 13% for 53 coordination numbers. No formation energy or thermal conductivity was compared.", "properties": {"density": {"bar": "met", "least_change_taken_as_resolved": "12%"}, "Young's modulus": {"bar": "missed, with an error in a change of 21% (23% among films), against a bar of 11% and 64% for predicting no change", "least_change_taken_as_resolved": "26%"}, "refractive index": {"bar": "missed, with an error in a change of 4.1% among films, against a bar of 3.5% and 19% for predicting no change", "least_change_taken_as_resolved": "7%"}, "dielectric constant κ": {"bar": "missed, with an error in a change of 37% (45% among films), against a bar of 15% and 90% for predicting no change", "least_change_taken_as_resolved": "57%"}, "mean bond length": {"bar": "missed, with an error in a change of 2.7% among films, against a bar of 2% and 22% for predicting no change", "least_change_taken_as_resolved": "4%"}, "mean coordination number": {"bar": "missed, with an error in a change of 13% (15% among films), against a bar of 10% and 69% for predicting no change", "least_change_taken_as_resolved": "17%"}}}, "atoms_in_the_cell": {"O": 68, "Sn": 24, "Zr": 10}, "density_g_per_cm3": 6.004, "youngs_modulus_gpa": 96.523, "mean_coordination": 6.0, "mean_bond_length_angstrom": 2.088, "formation_energy_ev_per_atom": -2.266, "bulk_modulus_gpa": 95.852, "shear_modulus_gpa": 36.228, "failures": [], "structure_from_the_learned_potential": {"cubic_cell_side_angstrom": 11.042, "positions_angstrom": {"O": [[4.219, 5.779, 8.592], [4.392, 1.207, 3.296], [7.519, 9.524, 6.695], [4.477, 9.302, 2.279], [0.623, 0.919, 0.236], [0.7, 3.926, 7.446], [0.311, 5.726, 1.945], [9.332, 9.54, 4.761], [3.076, 10.091, 0.023], [8.326, 6.637, 1.729], [2.011, 7.968, 1.463], [3.982, 4.552, 5.178], [6.248, 4.902, 10.761], [6.988, 5.479, 8.314], [6.104, 7.963, 4.226], [0.252, 8.545, 7.155], [1.189, 5.517, 4.364], [1.365, 2.582, 2.378], [9.428, 9.904, 8.483], [2.648, 4.177, 10.461], [7.116, 7.963, 10.235], [6.94, 0.538, 7.896], [7.358, 5.52, 3.686], [5.451, 10.413, 5.296], [8.211, 10.219, 10.647], [10.103, 7.513, 10.95], [8.729, 4.716, 10.927], [2.606, 2.214, 5.098], [2.154, 10.936, 2.349], [2.528, 8.676, 8.408], [0.084, 3.443, 0.149], [5.47, 10.525, 9.678], [5.642, 3.889, 2.886], [10.837, 9.236, 2.229], [0.195, 3.093, 5.024], [8.036, 9.097, 2.418], [8.955, 3.812, 8.07], [9.064, 1.084, 6.226], [2.936, 10.666, 4.82], [9.442, 3.763, 2.527], [5.739, 8.228, 8.244], [5.895, 5.924, 5.973], [8.763, 1.861, 10.049], [6.08, 0.358, 1.58], [4.376, 7.602, 10.622], [7.356, 2.688, 1.532], [10.833, 1.237, 8.126], [5.966, 3.184, 7.979], [9.315, 4.52, 5.695], [0.349, 9.648, 10.134], [9.216, 0.66, 1.336], [0.74, 6.15, 9.623], [4.138, 8.109, 6.083], [7.711, 0.672, 3.826], [3.187, 3.629, 7.464], [8.118, 7.201, 5.866], [0.582, 0.117, 5.642], [9.279, 6.946, 8.442], [3.639, 6.935, 3.47], [5.986, 2.019, 5.319], [3.919, 0.738, 7.476], [2.045, 6.01, 6.965], [1.868, 8.373, 4.612], [3.709, 1.683, 0.316], [5.549, 6.258, 1.889], [10.046, 6.893, 3.941], [10.631, 0.988, 3.336], [6.216, 2.123, 10.235]], "Sn": [[4.015, 7.481, 1.545], [8.615, 5.7, 7.114], [5.289, 1.393, 8.669], [10.81, 8.0, 9.059], [7.452, 1.008, 0.344], [10.194, 2.738, 6.829], [4.068, 0.16, 1.544], [8.094, 7.418, 3.758], [6.24, 1.974, 3.128], [5.812, 6.502, 9.63], [6.215, 7.957, 6.252], [4.901, 4.603, 7.074], [4.188, 1.034, 5.481], [2.013, 2.631, 0.438], [3.982, 9.245, 9.486], [9.308, 10.548, 3.065], [1.465, 0.951, 4.024], [8.422, 8.295, 0.623], [5.249, 5.614, 3.945], [10.57, 5.453, 0.158], [7.201, 0.382, 5.82], [2.13, 4.892, 8.713], [10.447, 2.25, 1.715], [1.217, 9.873, 0.899]], "Zr": [[1.96, 4.113, 5.709], [10.352, 4.783, 3.956], [2.146, 7.906, 6.581], [7.542, 3.676, 9.534], [10.181, 10.253, 6.438], [0.876, 7.332, 3.15], [4.025, 9.058, 4.289], [10.197, 0.422, 9.732], [7.218, 4.828, 1.619], [7.31, 9.664, 8.767]]}}, "structure_relaxed_by_dft": {"cubic_cell_side_angstrom": 11.028, "positions_angstrom": {"O": [[4.227, 5.761, 8.58], [4.378, 1.225, 3.282], [7.554, 9.551, 6.689], [4.485, 9.29, 2.26], [0.626, 0.897, 0.228], [0.689, 3.99, 7.418], [0.303, 5.68, 1.955], [9.195, 9.385, 4.654], [3.058, 10.049, 0.028], [8.351, 6.65, 1.741], [2.007, 7.94, 1.461], [3.989, 4.483, 5.144], [6.249, 4.895, 10.753], [6.992, 5.48, 8.295], [6.146, 8.066, 4.259], [0.217, 8.479, 7.124], [1.196, 5.505, 4.346], [1.367, 2.585, 2.348], [9.406, 9.95, 8.447], [2.663, 4.12, 10.401], [7.139, 7.947, 10.198], [6.842, 0.559, 7.897], [7.34, 5.599, 3.688], [5.453, 10.467, 5.303], [8.2, 10.215, 10.622], [10.135, 7.498, 10.943], [8.72, 4.718, 10.925], [2.535, 2.169, 5.096], [2.15, 10.903, 2.36], [2.467, 8.624, 8.427], [0.07, 3.428, 0.124], [5.422, 10.517, 9.689], [5.682, 3.896, 2.894], [10.803, 9.226, 2.219], [0.175, 3.09, 5.022], [7.987, 9.128, 2.345], [8.95, 3.79, 8.069], [9.068, 1.037, 6.263], [2.938, 10.635, 4.872], [9.408, 3.754, 2.537], [5.739, 8.243, 8.243], [5.827, 5.957, 5.951], [8.751, 1.864, 10.021], [6.071, 0.367, 1.58], [4.383, 7.604, 10.61], [7.357, 2.692, 1.529], [10.903, 1.34, 8.148], [5.931, 3.185, 8.004], [9.261, 4.498, 5.682], [0.341, 9.64, 10.104], [9.21, 0.677, 1.329], [0.823, 6.149, 9.651], [4.147, 8.155, 6.103], [7.71, 0.698, 3.847], [3.182, 3.607, 7.437], [8.115, 7.187, 5.919], [0.466, 10.948, 5.577], [9.373, 6.879, 8.47], [3.699, 6.942, 3.5], [5.964, 2.077, 5.321], [3.875, 0.74, 7.485], [2.102, 6.02, 6.918], [1.894, 8.355, 4.557], [3.685, 1.639, 0.241], [5.548, 6.261, 1.861], [10.047, 6.878, 3.965], [10.606, 0.981, 3.34], [6.214, 2.123, 10.241]], "Sn": [[4.007, 7.469, 1.548], [8.647, 5.682, 7.135], [5.199, 1.413, 8.724], [10.902, 7.954, 9.065], [7.453, 1.01, 0.347], [10.194, 2.735, 6.827], [4.06, 0.158, 1.53], [8.121, 7.503, 3.782], [6.236, 1.972, 3.118], [5.813, 6.492, 9.626], [6.23, 7.953, 6.273], [4.899, 4.586, 7.049], [4.166, 1.07, 5.49], [1.994, 2.609, 0.411], [3.95, 9.224, 9.463], [9.271, 10.543, 3.037], [1.432, 0.843, 4.063], [8.442, 8.282, 0.605], [5.251, 5.604, 3.939], [10.566, 5.439, 0.154], [7.175, 0.451, 5.846], [2.158, 4.897, 8.673], [10.438, 2.258, 1.728], [1.201, 9.861, 0.894]], "Zr": [[1.96, 4.102, 5.68], [10.33, 4.775, 3.957], [2.148, 7.921, 6.534], [7.536, 3.661, 9.53], [10.025, 10.064, 6.39], [0.877, 7.308, 3.137], [4.089, 9.074, 4.289], [10.213, 0.456, 9.687], [7.233, 4.851, 1.623], [7.284, 9.696, 8.773]]}}, "run_times": ["melt and quench on the learned potential PET-MAD-S 1.6 (with VASP's single points, to correct its pressure), 6 runs (99 to 102 atoms): 2,226 to 7,748 s each on 16 vCPUs (AMD EPYC).", "r²SCAN+rVV10 relaxation in VASP, 6 runs (99 to 102 atoms): 267 to 2,973 s each on 16 vCPUs (AMD EPYC, Intel Xeon).", "r²SCAN response to a field in VASP, 4 runs (99 to 102 atoms): 1,867 to 3,401 s each on 16 vCPUs (AMD EPYC).", "r²SCAN+rVV10 force constants in VASP, 4 runs (99 to 102 atoms): 710 to 1,464 s each on 16 vCPUs (AMD EPYC, Intel Xeon).", "r²SCAN+rVV10 elastic constants in VASP, 6 runs (99 to 102 atoms): 942 to 1,558 s each on 16 vCPUs (AMD EPYC).", "HSE06 levels in VASP, 4 runs (99 to 102 atoms): 250 to 469 s each on 16 vCPUs (AMD EPYC).", "r²SCAN optical spectrum in VASP, 4 runs (99 to 102 atoms): 1,504 to 2,679 s each on 16 vCPUs (AMD EPYC)."]}